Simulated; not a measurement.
{"formula": "Mg6SeS5", "space_group": "C2/m", "property": "point defect", "of": {"defect": "F on Se's site"}, "method": {"name": "DD-RSH-CAM supercell at one k-point, with the atoms held where r²SCAN left them after a search in PBEsol, and corrected for its size", "program": "VASP 6.6.1, with our DFT code for the band gap and the permittivities, and pydefect 0.10.1 for the correction", "known_error": "Seventeen donors' levels were 0.19 eV from measured ones on average, but the six deeper than 0.1 eV were 0.4 off and the worst 1.7."}, "notes": ["Charges from +1 to −1 were calculated, in a supercell of 48 atoms whose images lie 9.8 Å apart. There, at one mean-value k-point, away from Γ, VASP relaxed nine defect structures with PBEsol, and then, with r²SCAN, the best at each charge that the defect held. A relaxation stops, often at its first step in the second functional, once it is predicted to gain under 4 meV more in the first or 8 meV in the second, and that gain is counted. One that runs out of steps may have up to 50 meV left. The size correction (after Kumagai and Oba) uses a static permittivity of 15.3.", "Only the nearest neighbours are listed, so longer bonds may be left out.", "The remaining notes are on the crystal's structure and ground state.", "The gap in r²SCAN is typically 20 to 30% too narrow, by our tests."], "caution": "Some of these results are doubtful; see the notes after them.", "structure": {"cell": {"a": 6.43, "b": 11.138, "c": 6.428, "beta": 109.47}, "sites": [["Mg", "4i", 0.2568, 0, 0.7463], ["Mg", "8j", 0.245, 0.3293, 0.7475], ["Se", "2a", 0, 0, 0], ["S", "2d", 0, 0.5, 0.5], ["S", "4g", 0, 0.3336, 0], ["S", "4h", 0, 0.1667, 0.5]], "relaxed_in": "r²SCAN", "starting_structure": "a calculated one from the Alexandria database"}, "values": {"host_band_gap_eV": 4.13, "stable_charges": [1, 0, -1], "transition_levels": [{"charges": "+1/0", "above_valence_band_eV": 3.77, "below_conduction_band_eV": 0.37}, {"charges": "0/-1", "above_valence_band_eV": 3.77, "below_conduction_band_eV": 0.37}]}, "ground_state": {"method": "r²SCAN", "program": "our DFT code", "energy_above_hull_meV_per_atom": 9, "magnetic_order": "none"}, "notes_on_the_results": {"notes": ["VASP then ran DD-RSH-CAM on three of the defect's structures and on the perfect cell, with the atoms held. Those are the states that were stable in r²SCAN or might become so, and the hybrid hasn't tested any other charge. The valence-band top is the perfect cell's highest level, moved by r²SCAN's step from its k-point to the true top, and the gap of 4.1 eV is DD-RSH-CAM's by our DFT code. DD-RSH-CAM's share of exact exchange falls from 100% at short range to 20% at long range, which is the inverse of the crystal's electronic permittivity, and is half way between at 0.4 Å.", "As the Fermi level rises through the gap, the defect's charge goes from +1 to 0, then −1. (+1/0) lies 3.77 eV above the valence-band top and 0.37 eV below the conduction-band bottom. (0/−1) lies 3.77 eV above the valence-band top and 0.37 eV below the conduction-band bottom.", "Counting from the valence-band top, the study from r²SCAN's energies, in HSE06's gap of 3.5 eV, has (+1/0) at 3.49 eV. That puts (+1/0) 0.05 eV below HSE06's conduction-band bottom.", "At a charge of +1, it has 3 Mg at 2.16 to 2.19 Å, where Se had 6 Mg at 2.68 Å (of which 3 Mg are now 3.32 Å away), and lies 0.7 Å off the site. At a charge of 0, with one unpaired electron and 66% of the atoms' spin on three Mg, one F and three S, it has 3 Mg at 2.09 Å, where Se had 6 Mg at 2.68 Å (of which 3 Mg are now 3.30 to 3.33 Å away), and lies 0.9 Å off the site. At a charge of −1, it has 3 Mg at 2.05 Å, where Se had 6 Mg at 2.68 Å (of which 3 Mg are now 3.24 to 3.29 Å away), and lies 1.1 Å off the site.", "The charge 0 is stable by only 0.01 eV, which is within this method's error, so it may not be stable at all."]}, "run_times": {"this_property": ["Our DFT code, r²SCAN DFPT permittivity and Born charges with their ground state (12 atoms, 36 k-points, further k-points of its own for the field's response): 26 s on 16 vCPUs (AMD EPYC).", "Our DFT code, RPA@r²SCAN dielectric matrix at one q-point with its ground state (12 atoms, 3 k-points, 905 empty bands, 150 eV screening cutoff): 12 s on 16 vCPUs (AMD EPYC).", "Our DFT code, DD-RSH-CAM single point (12 atoms, 3×3×3 k-mesh): 24 s on 16 vCPUs (AMD EPYC).", "Our DFT code, DD-RSH-CAM's screened stand-in single point with band energies (12 atoms, 3×3×3 k-mesh, bands at 3 k-points): 45 s on 16 vCPUs (AMD EPYC).", "Our DFT code, r²SCAN single point (12 atoms, 36 k-points): 8 s on 4 vCPUs (AMD EPYC).", "Our DFT code, HSE06 single point with band energies (12 atoms, 3×3×3 k-mesh, bands at 3 k-points): 40 s on 16 vCPUs (AMD EPYC).", "Our DFT code, r²SCAN single point with band energies (12 atoms, 100 k-points, bands at 4 k-points): 9 s on 4 vCPUs (AMD EPYC).", "Our DFT code, r²SCAN DFPT Γ-point phonons, permittivity and Born charges with their ground state (12 atoms, 36 k-points, further k-points of its own for the field's response): 37 s on 16 vCPUs (AMD EPYC).", "pydefect, finite-size charge corrections, 10 runs: 1 to 3 s each on 4 vCPUs, summing to 22 s.", "Its runs, timed or not, include those on the perfect crystal, and the semilocal search for the defect's structures."]}}